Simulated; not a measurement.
{"formula": "TiVIr2", "space_group": "Cmcm", "property": "Mössbauer parameters", "of": {"nucleus": "193Ir"}, "method": {"name": "r²SCAN", "program": "dft", "known_error": "These runs use the DFT code's usual PAW data, as the ground state did."}, "notes": ["The hyperfine field rests on the calculated magnetic order, leaves out its orbital and dipolar parts, which can be as large, and isn't given as a value. It has hardly been tested at this nucleus, and may be several times off.", "Spin–orbit coupling is left out, which can move the gradients at and beside Ir. In our tests it moved some heavy elements' by next to nothing, and Bi's in Bi₂Se₃ by over half.", "The gradients are those of the magnetic state, whose order, uneven filling of the orbitals or slight distortion can give a site a gradient or an asymmetry that the structure's symmetry forbids.", "The remaining notes are on the crystal's structure and ground state.", "A non-collinear magnetic order, of which none was calculated, may be lower.", "r²SCAN can give a metal moments that are too large, or that the real one lacks, and can choose the wrong order."], "caution": "The crystal's structure or ground state is in some doubt; see the notes after the results.", "structure": {"cell": {"a": 6.966, "b": 7.953, "c": 4.136}, "sites": [["Ti", "4c", 0, 0.1527, 0.25], ["V", "4c", 0, 0.5933, 0.25], ["Ir", "8g", 0.2254, 0.8763, 0.25]], "relaxed_in": "r²SCAN", "starting_structure": "a calculated one, made by putting other elements into a structure from the Materials Project or the Crystallography Open Database and relaxing it with the learned potential PET-OMat"}, "values": {"sites": {"Ir": {"isomer_shift_mm_per_s": 1.21, "quadrupole_splitting_mm_per_s": 1.36, "Vzz_1e21_V_per_m2": 8.55, "asymmetry": 0.46, "Vzz_axis": "towards a neighbouring Ti", "contact_hyperfine_field_T": null}}}, "ground_state": {"method": "r²SCAN", "program": "dft", "energy_above_hull_meV_per_atom": 0, "magnetic_order": "antiferromagnetic"}, "notes_on_the_results": {"notes": ["The parameters are for atoms at rest. Velocities are for the γ ray of 73 keV. The splitting has the sign of eQVzz, for the ground level's tabulated quadrupole moment Q of +751 mb (Stone, IAEA, INDC(NDS)-0833, 2021).", "At Ir the calculation gives a contact hyperfine field of size 11.1 T.", "By Löwdin's projections in the DFT code, Ir's d orbitals hold 7.98 electrons, and dxy + dx²−y² − (dxz + dyz)/2 − dz² is −0.01, with z along the axis of Vzz. These counts move charge from anions to cations, so they compare only between sites with like neighbours, and to about 0.03 electron. A positive imbalance makes Vzz more positive, but uneven p orbitals, which aren't counted, often outweigh it.", "The isomer shift is against Ir metal, from the density at the nucleus by a straight line that is fitted to the measured shifts of 7 sites. So few sites make the known error itself unsure, and five of them are complex ions, which we calculated in salts of our own choice.", "The remaining notes are on the crystal's structure and ground state.", "In its magnetic order, a distortion strains the crystal by up to 0.5% and shifts atoms by up to 0.02 Å, which is averaged out in the structure that is given."]}, "run_times": {"this_property": ["r²SCAN single point with electric field gradients (16 atoms, 800 k-points, spin-polarised): 3.5 min on 16 vCPUs (Intel Xeon).", "r²SCAN single point with electric field gradients on a coarser k-mesh as a check (16 atoms, 384 k-points, spin-polarised): 68 s on 16 vCPUs (Intel Xeon).", "r²SCAN single point (16 atoms, 384 k-points, spin-polarised): 94 s on 16 vCPUs (AMD EPYC).", "Together these used 99 vCPU-minutes."]}}